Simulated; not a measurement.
{"formula": "C8H22I6N2Sn2", "space_group": "C2/c", "property": "orbital make-up of the electronic states", "method": {"name": "r²SCAN+rVV10, with Löwdin's projections of the states", "program": "our DFT code", "known_error": "In our tests on 61 crystals, our DFT code and VASP agreed within 0.05 eV on a centre and 1 point on a share nine times in ten, but another choice of orbitals often changes a share by 10 to 60% of itself, and typically moves a centre by 0.1 eV, or by 0.3 for an early metal's d and 0.7 for a metal's p."}, "notes": ["Our DFT code projects the states on free atoms' orbitals, made orthogonal by Löwdin's method, and our own script averages over energy, so counts and shares are approximate.", "A shell's centre is the mean energy of the middle 80% of its filled states, over all its element's atoms, and its marks are the means around their 10% and 90% points. Its count includes its share of the bonds, so a formally empty shell has one too.", "Energies are from the valence-band top, and states are counted down to −12 eV, or −17 for Sn 5s. A shell may have gaps between its marks, so its centre is a mean and needn't be a level. Weight in a distant band can pull a mark far out, and the centre too.", "The shares of the highest filled and the lowest empty state are means over any states that are degenerate with them. Those within 0.3 eV can differ, since a flatter band nearby can outweigh that state.", "The rest of the states lies in shells that aren't named, such as most elements' outer s, or in no orbital, as between the atoms.", "These states are calculated without spin–orbit coupling, which would split I 5p and Sn 5p.", "The remaining notes are on the crystal's structure and ground state.", "The gap in r²SCAN+rVV10 is typically 20 to 30% too narrow, by our tests.", "With spin–orbit coupling a gap in r²SCAN+rVV10 is usually too narrow, so it needn't be nearer the real one than the gap without."], "caution": "Some of these results are doubtful; see the notes after them.", "values": {"filled_shells": {"N 2p": {"electrons_per_atom": 3.7, "centre_eV": -8.9, "lower_mark_eV": -10.1, "upper_mark_eV": -5.9}, "H 1s": {"electrons_per_atom": 0.6, "centre_eV": -5.9, "lower_mark_eV": -10.0, "upper_mark_eV": -2.7}, "Sn 5s": {"electrons_per_atom": 1.9, "centre_eV": -5.23, "lower_mark_eV": -8.0, "upper_mark_eV": -0.2}, "Sn 5p": {"electrons_per_atom": 1.6, "centre_eV": -2.64, "lower_mark_eV": -6.4, "upper_mark_eV": -1.3}, "C 2p": {"electrons_per_atom": 3.0, "centre_eV": -5.08, "lower_mark_eV": -8.8, "upper_mark_eV": -2.7}, "I 5p": {"electrons_per_atom": 5.4, "centre_eV": -1.67, "lower_mark_eV": -3.3, "upper_mark_eV": -0.7}}, "shares_within_0.3_eV_of_the_valence_band_top_percent": {"I 5p": 71, "Sn 5s": 23, "Sn 5p": 4, "the rest": 1}, "shares_within_0.3_eV_of_the_conduction_band_bottom_percent": {"Sn 5p": 69, "I 5p": 18, "Sn 5s": 1, "H 1s": 1, "the rest": 10}, "shares_of_the_highest_filled_state_percent": {"I 5p": 72, "Sn 5s": 23, "Sn 5p": 3, "the rest": 1}, "shares_of_the_lowest_empty_state_percent": {"Sn 5p": 71, "I 5p": 17, "Sn 5s": 1, "H 1s": 1, "the rest": 11}}, "structure": {"cell": {"a": 21.058, "b": 13.374, "c": 8.639, "beta": 109.21}, "sites": [["N", "8f", 0.1493, 0.2249, 0.185], ["H", "8f", 0.0274, 0.3974, 0.0497], ["H", "8f", 0.0501, 0.4392, 0.7094], ["H", "8f", 0.0501, 0.3336, 0.2375], ["H", "8f", 0.067, 0.4912, 0.3907], ["H", "8f", 0.1, 0.2075, 0.1694], ["H", "8f", 0.1261, 0.3172, 0.9782], ["H", "8f", 0.1426, 0.478, 0.136], ["H", "8f", 0.1646, 0.4118, 0.3204], ["H", "8f", 0.1691, 0.1676, 0.1349], ["H", "8f", 0.1744, 0.2266, 0.3093], ["H", "8f", 0.2087, 0.3302, 0.1189], ["Sn", "8f", 0.0982, 0.0835, 0.6298], ["C", "8f", 0.0374, 0.4914, 0.2598], ["C", "8f", 0.059, 0.4024, 0.1788], ["C", "8f", 0.1328, 0.4085, 0.1914], ["C", "8f", 0.1559, 0.3232, 0.1077], ["I", "4e", 0, 0.1148, 0.25], ["I", "4e", 0, 0.7911, 0.25], ["I", "8f", 0.1663, 0.2721, 0.6219], ["I", "8f", 0.2003, 0.0247, 0.9659]], "relaxed_in": "r²SCAN+rVV10", "starting_structure": "a measured one from the Crystallography Open Database"}, "ground_state": {"method": "r²SCAN+rVV10", "program": "our DFT code", "energy_above_hull_meV_per_atom": 34, "magnetic_order": "none"}, "notes_on_the_results": {"notes": ["What a shell has below the lowest energy that is counted, as in the 2s bands of N, O and F, is left out, so its count can be short. That limit may run through a band here, so the marks and centres of N 2p may depend on it.", "The remaining notes are on the crystal's structure and ground state.", "The ground state's band edges weren't searched for again with spin–orbit coupling, so its gap with that may be too wide."]}, "run_times": {"this_property": ["Our DFT code, r²SCAN+rVV10 single point with density of states (80 atoms, 3×3×3 k-mesh, 175-point k-mesh for the density of states): 3.9 min on 16 vCPUs (AMD EPYC)."]}}